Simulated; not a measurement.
{"formula": "SrVO3", "space_group": "Pm-3m", "property": "core-level binding energy in X-ray photoemission", "of": {"line": "O 1s"}, "method": {"name": "r²SCAN+U (U = 1 eV on V) without the valence electrons' spin–orbit coupling, with a core electron lifted to the Fermi level on one atom in a supercell of 40 atoms, and the valence electrons relaxed (ΔSCF)", "program": "dft", "known_error": "We have set no line with a U against a measurement. Without one, r²SCAN's own energies in crystals with a gap were usually too high, by up to 1.3 eV for a 1s line and 3.8 for others."}, "notes": ["The spins were started in the crystal's ferromagnetic order.", "The energies are the calculation's own, with no measured line to set their scale. In the supercell, the DFT code's search for a lower state of the electrons was off. Satellites, vibrations and surfaces are left out.", "The remaining notes are on the crystal's structure and ground state.", "A real form can lie above another if it is made at high pressure or temperature. DFT can also misrank two forms, as r²SCAN puts rutile above anatase, and hcp Co above bcc.", "r²SCAN+U can choose the wrong magnetic order, or give one to a crystal that really has none.", "A U can give moments to a compound with one d electron that really has none, as it does the metal SrVO₃, and VO₂, whose ions really pair."], "caution": "Some of these results are doubtful; see the notes after them.", "values": {"binding_energy_from_the_fermi_level_eV": null, "counted_from": "the Fermi level"}, "structure": {"cell": {"a": 3.844}, "sites": [["Sr", "1a", 0, 0, 0], ["V", "1b", 0.5, 0.5, 0.5], ["O", "3c", 0, 0.5, 0.5]], "relaxed_in": "r²SCAN+U (U = 1 eV on V)", "starting_structure": "a measured one from the Crystallography Open Database"}, "measured": ["The measured binding energy of the core level of its O atoms is 529.7 eV, for the 1s line, counted from the Fermi level, at room temperature, by x-ray photoemission, on a film (Lin et al., arXiv:1507.01507, 2015)."], "ground_state": {"method": "r²SCAN+U", "program": "dft", "energy_above_hull_meV_per_atom": 12, "magnetic_order": "ferromagnetic"}, "notes_on_the_results": {"notes": ["A magnetic oxide or halide that has no gap here may be a false metal, whose orbitals can rearrange throughout the supercell once the hole lowers the symmetry, and so make the hole too cheap. A check of that in a cell of another size gave no result, so these numbers aren't counted as this crystal's values.", "These are the figures that aren't counted. O 528.94 eV.", "The remaining notes are on the crystal's structure and ground state.", "The crystal lies 12 meV per atom above another structure of this formula, one built by analogy with a form of CaVO₃, in space group Cmmm.", "The V ions lie on a symmetry axis and, by a rough count from the net moment, may have their d level partly filled, and no run started from a Jahn–Teller distortion that alternates from ion to ion. So r²SCAN+U could have missed a gap that needs such a distortion, or an order of the orbitals or charges.", "The crystal comes out as a metal with its U, which suits insulators: a U favours moments, and an order of charges or orbitals that would open a gap can be missed."]}, "run_times": {"this_property": ["r²SCAN+U single point (5 atoms, 432 k-points, spin-polarised): 5 s on 4 vCPUs (AMD EPYC).", "r²SCAN+U ΔSCF core-level binding energy from a ground state and a core-hole run (40 atoms, 54 k-points, spin-polarised): 75 s on 16 vCPUs (AMD EPYC).", "r²SCAN single point (5 atoms, 432 k-points, spin-polarised): 6 s on 4 vCPUs (AMD EPYC).", "r²SCAN ΔSCF core-level binding energy from a ground state and a core-hole run (40 atoms, 54 k-points, spin-polarised): 68 s on 16 vCPUs (AMD EPYC).", "r²SCAN+U ΔSCF core-level binding energy from a ground state and a core-hole run, with its SCF unconverged (20 atoms, 5×5×5 k-mesh, spin-polarised): 63 s on 16 vCPUs (AMD EPYC).", "Together these used 56 vCPU-minutes."]}}